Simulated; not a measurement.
{"formula": "Sc2MnIn", "space_group": "P4/mmm", "property": "optical response and colour of a metal", "method": {"name": "r²SCAN", "program": "dft", "known_error": "In our tests on 21 metals, its reflectance near 633 nm missed the measured one by 4 percentage points in the median, but by 19 to 28 in copper, TiN and AuAl₂, and in an earlier test by 38 in VN."}, "notes": ["The spectrum is that of independent particles, without local fields or spin–orbit coupling. The free electrons' damping isn't calculated, but taken as 0.1 eV. The transitions between bands are smeared by 0.1 eV, and their lifetimes, which would smooth peaks and dips, are left out.", "A reflectance is a flat surface's at normal incidence, and the colour is that of its mirror reflection in daylight. They and ε are means over polarisations. The film is free-standing and has that mean ε, and the sunlight is AM1.5G. The sphere is far smaller than the wavelength, and a value for a range is a mean over photon energy. The dip is the lowest clear local minimum from 390 to 750 nm, and its place is only rough.", "These are the figures of the magnetic order that is given, and can change much with that order. The plasma energy and colour can be far off if the moments are false.", "The lowest plasmon is taken as the first energy at which ε₁ rises through zero with an ε₂ under 2, or under 5 if that zero is sharp. The strongest peak of energy loss can lie far higher. Over 8 eV ε₁ often grazes zero, so the plasmon can be many eV wide, and another zero could have counted. Its energy hasn't been tested against measurement.", "The remaining notes are on the crystal's structure and ground state.", "r²SCAN can give a metal moments that are too large, or that the real one lacks, and can choose the wrong order."], "caution": "The crystal's structure or ground state is in some doubt; see the notes after the results.", "values": {"unscreened_plasma_energy_of_free_electrons_eV": 3.97, "least_unscreened_plasma_energy_over_polarisations_eV": 3.18, "polarisation_of_plasmon_and_onset": "across c", "lowest_plasmon_eV": 13.14, "interband_onset_eV": null, "reflectance_percent": {"450 nm": 43, "550 nm": 47, "633 nm": 43, "650 nm": 43}, "permittivity_at_633_nm": {"ε1": 3.8, "ε2": 13}, "dip_in_reflectance": {"wavelength_nm": 460, "reflectance_percent": 42}, "interband_ε2": {"0.5 eV": 43, "0.75 eV": 32, "1 eV": 23, "1.25 eV": 15, "1.5 eV": 13, "2 eV": 14, "3 eV": 13, "5 eV": 7.8}, "colour_CIELAB": {"L*": 73, "a*": -3, "b*": 3, "C*": 4}, "sunlight_absorbed_by_an_opaque_piece_percent": 47, "daylight_through_a_10_nm_film_percent": 31, "width_of_hyperbolic_range_eV": 0.0, "absorption_of_a_small_sphere_in_water_um2_per_um3": {"400 to 700 nm": 17, "700 to 1350 nm": 8.4}, "mean_interband_ε2_from_800_to_2500_nm": 24}, "structure": {"cell": {"a": 3.425, "c": 7.129}, "sites": [["Sc", "2g", 0, 0, 0.2303], ["Mn", "1c", 0.5, 0.5, 0], ["In", "1d", 0.5, 0.5, 0.5]], "relaxed_in": "r²SCAN", "starting_structure": "a calculated one from the Alexandria database"}, "ground_state": {"method": "r²SCAN", "program": "dft", "energy_above_hull_meV_per_atom": 35, "magnetic_order": "ferromagnetic", "kind_of_order_is_decided_in_this_method": false}, "notes_on_the_results": {"notes": ["The free electrons' plasma energy is 3.97 eV (4.3 across c and 3.2 along c). The plasmon is given for light polarised across c, where the crystal conducts best. That polarisation's ε₁ first rises through zero at 1.81 eV, but with an ε₂ of 12 that is too damped to count as a plasmon. The lowest zero that is sharp, or has little loss, is the plasmon at 13.14 eV.", "Up to 8 eV, the mean ε₂ of the transitions between bands has a local peak of 6.4 at 6.7 eV. For light polarised across c, the ε₂ of the transitions between bands is already over 1 at 0.3 eV, the lowest energy that is looked at, so no onset is given. A clear window, in which it stays under 1 just above the plasmon, is looked for only where the plasmon lies under 5 eV.", "The absorption of a small sphere of it in water has no strong, clear peak between 0.5 and 5 eV, but rises to 68 μm² per μm³ by 5 eV. The sphere's plasmon needs ε₁ near −3.5 and a small ε₂.", "From 1.45 eV to 1.80 eV, ε₁ is negative for one polarisation and positive for another, and that is the widest of several such stretches. But to count as hyperbolic it has to be larger in size than ε₂ in both, and no such range is 0.05 eV wide. Within that stretch it comes nearest at 1.68 eV, where ε is −1.5 + 14i across c and 5.7 + 12i along c.", "The remaining notes are on the crystal's structure and ground state.", "The magnetic order is undecided, since the lowest states are too close to rank with confidence."]}, "run_times": {"this_property": ["r²SCAN single point with independent-particle optics (4 atoms, 2,700 k-points, 1,350-point k-mesh for the optics, 68 bands, k·p interpolation between the k-points, spin-polarised): 2.4 min on 4 vCPUs (Intel Xeon)."]}}